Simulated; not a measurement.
{"formula": "ZnTiNb2O8", "space_group": "P2", "property": "effective masses", "method": {"name": "r²SCAN without spin–orbit coupling or phonons, as the bare bands' conductivity masses, averaged over each edge's carriers at 300 K", "program": "The DFT code and BoltzTraP2 26.3.1"}, "notes": ["A carrier's mass is the harmonic mean over directions.", "The distance to the next band is the least at one k-point, among the states within 0.1 eV of the edge.", "Coordinates of k are in the reciprocal axes of the conventional cell.", "The remaining notes are on the crystal's structure and ground state.", "The gap in r²SCAN is typically 20 to 30% too narrow, by our tests."], "caution": "Some of these results are doubtful; see the notes after them.", "values": {"electron_mass_mₑ": 3.5, "electron_masses_by_direction_mₑ": {"at 6° from the normal to the bc plane": 1.4, "at 6° from c": 9.2, "along b": 31}, "electron_density_of_states_mass_mₑ": 8.1, "effective_density_of_conduction_states_at_300_K_per_cm3": 5.7e+20, "conduction_bottom_at": "zone-boundary point k = (0, 0.5, 0)", "distance_to_the_next_conduction_band_eV": 0.09, "hole_mass_mₑ": 3.2, "hole_masses_by_direction_mₑ": {"along b": 2.3, "along [101]": 2.5, "at 4° from [10−1]": 9.1}, "hole_density_of_states_mass_mₑ": 6.3, "effective_density_of_valence_states_at_300_K_per_cm3": 3.9e+20, "valence_top_at": "near k = (0.22, 0, −0.24)", "distance_to_the_next_valence_band_eV": 0.14}, "structure": {"cell": {"a": 4.699, "b": 5.687, "c": 4.958, "beta": 91.54}, "sites": [["Zn", "1a", 0, 0, 0], ["Ti", "1c", 0.5, 0.4727, 0], ["Nb", "1b", 0, 0.6172, 0.5], ["Nb", "1d", 0.5, 0.1098, 0.5], ["O", "2e", 0.2255, 0.9125, 0.3399], ["O", "2e", 0.2428, 0.6777, 0.8198], ["O", "2e", 0.2627, 0.4213, 0.3197], ["O", "2e", 0.291, 0.2021, 0.8141]], "relaxed_in": "r²SCAN", "starting_structure": "a calculated one from the Materials Project"}, "ground_state": {"method": "r²SCAN", "program": "dft", "energy_above_hull_meV_per_atom": 23, "magnetic_order": "none"}, "notes_on_the_results": {"notes": ["HSE06 puts the conduction bottom near k = (0, 0.33, 0), so the electrons' masses may differ from these."], "on_the_method": {"known_error": "We have no test on bands as narrow as its electrons' and holes', whose masses depend strongly on the functional, and whose real carriers often hop as small polarons."}}, "run_times": {"this_property": ["r²SCAN single point with band energies, 2 runs (12 atoms, 72 k-points): 15 s (bands at 2 k-points) and 18 s (bands at 114 k-points) on 4 vCPUs (AMD EPYC).", "r²SCAN single point with band energies, 4 runs (12 atoms, 72 k-points): from 12 s (bands at 266 k-points) to 13 s (bands at 320 k-points) on 16 vCPUs (AMD EPYC), summing to 51 s.", "BoltzTraP2, band interpolation and Boltzmann transport (12 atoms, 6 bands, 630 irreducible k-points): 9 s on 4 vCPUs (AMD EPYC).", "Together these used 16 vCPU-minutes."]}}